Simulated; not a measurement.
{"formula": "AuBiSb2", "space_group": "C2/m", "property": "band gap", "method": {"name": "HSE06, without phonons or spin–orbit coupling, but for the values that name the coupling", "program": "dft", "known_error": "In our tests HSE06 closed several narrow gaps, of up to 0.3 eV, and an optical one of 0.75 eV. A zero can also be false where the real crystal has a lower symmetry."}, "structure": {"cell": {"a": 12.5, "b": 4.137, "c": 4.395, "beta": 109.17}, "sites": [["Au", "2a", 0, 0, 0], ["Bi", "2d", 0, 0.5, 0.5], ["Sb", "4i", 0.2311, 0, 0.205]], "relaxed_in": "r²SCAN+rVV10", "starting_structure": "a calculated one from the Alexandria database"}, "values": {"band_gap_eV": 0.0, "band_gap_with_spin_orbit_eV": 0.0}, "ground_state": {"method": "r²SCAN+rVV10", "program": "dft", "energy_above_hull_meV_per_atom": 53, "band_gap_eV": 0.0, "band_gap_with_spin_orbit_eV": 0.0, "magnetic_order": "none"}, "notes_on_the_results": {"notes": ["When HSE06 is made self-consistent with spin–orbit coupling, there is still no gap."]}, "run_times": {"this_property": ["HSE06 single point with band energies (4 atoms, 144 k-points, bands at 10 k-points): 16 s on 16 vCPUs (AMD EPYC).", "r²SCAN+SOC single point with band energies (4 atoms, 243 k-points, with a search for the band edges over many further k-points): 13 s on 16 vCPUs (AMD EPYC).", "HSE06+SOC single point with band energies (4 atoms, 144 k-points, bands at 2 k-points): 94 s on 16 vCPUs (AMD EPYC).", "r²SCAN single point (4 atoms, 96 k-points): 8 s on 4 vCPUs (AMD EPYC).", "r²SCAN single point (4 atoms, 1,920 k-points): 12 s on 16 vCPUs (AMD EPYC).", "r²SCAN single point with band energies (4 atoms, 450 k-points, bands at 524 k-points): 8 s on 16 vCPUs (AMD EPYC).", "Together these used 39 vCPU-minutes."]}}